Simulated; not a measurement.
{"formula": "Ca2Pt7Al12", "space_group": "P-6", "property": "relaxed structure and formation energy", "method": {"name": "r²SCAN", "program": "our DFT code", "known_error": "On alloys and other crystals with few anions or none in our tests, it missed measured formation enthalpies by 0.05 eV per atom and volumes by 1.5% on average. Its competing phases and elements may have used any of our builds. Put on one zero, their energies agreed within 0.13 meV per atom in nine of ten, but about one magnetic run in fifty ended in another state."}, "notes": ["A learned potential took the relaxation's first steps, and DFT finished it. No distortion of lower symmetry was looked for, except any that an order of spins or orbitals brings, so the crystal may be unstable against one.", "The values with spin–orbit coupling rest on a further run, with no atom moved. All the others leave it out. In our tests on six compounds, our DFT code and VASP differed by 0.01 eV per atom on average in the coupling's effect on the formation energy.", "The hull is built from a list of measured and predicted phases of these elements, in the same method. Most of those were relaxed by a learned potential and then loosely by DFT, which in a few left the potential's cell as it was.", "In our tests the cohesive energies of 22 transition metals missed by 0.4 eV per atom on average, and a compound carries its elements' errors in proportion.", "The states at the Fermi level are averaged over about 0.1 eV.", "A label such as Ca1 counts that element's sites, in the structure's order.", "The formation energy is relative to fcc Ca, fcc Pt and fcc Al.", "Our list of phases has no other structure of this formula, so none was compared."], "structure": {"cell": {"a": 9.948, "c": 4.131}, "sites": [["Ca", "1a", 0, 0, 0], ["Ca", "1d", "1/3", "2/3", 0.5], ["Pt", "1e", "2/3", "1/3", 0], ["Pt", "3j", 0.0281, 0.452, 0], ["Pt", "3k", 0.2461, 0.2333, 0.5], ["Al", "3j", 0.143, 0.7537, 0], ["Al", "3j", 0.376, 0.2006, 0], ["Al", "3k", 0.0211, 0.2814, 0.5], ["Al", "3k", 0.5371, 0.415, 0.5]], "relaxed_in": "r²SCAN", "before_relaxation": {"source": "a calculated one from the Alexandria database", "space_group": "P-6", "cell": {"a": 10.051, "c": 4.124}, "sites": [["Ca", "1a", 0, 0, 0], ["Ca", "1d", "1/3", "2/3", 0.5], ["Pt", "1e", "2/3", "1/3", 0], ["Pt", "3j", 0.0325, 0.4528, 0], ["Pt", "3k", 0.2466, 0.2316, 0.5], ["Al", "3j", 0.1401, 0.7502, 0], ["Al", "3j", 0.3759, 0.1967, 0], ["Al", "3k", 0.0239, 0.282, 0.5], ["Al", "3k", 0.5369, 0.4157, 0.5]]}}, "values": {"formation_energy_eV_per_atom": -1.014, "energy_above_hull_meV_per_atom": 14, "cohesive_energy_eV_per_atom": 5.16, "band_gap_eV": 0.0, "states_at_fermi_level_per_eV_per_atom": 0.32, "unenhanced_sommerfeld_coefficient_mJ_per_K2_per_mol_of_atoms": 0.76, "density_g_per_cm3": 8.3, "volume_Å3_per_atom": 16.86, "magnetic_order": "none", "formation_energy_with_spin_orbit_eV_per_atom": -1.001, "band_gap_with_spin_orbit_eV": 0.0, "states_at_fermi_level_with_spin_orbit_per_eV_per_atom": 0.33, "dimensions_of_bonding": 3, "is_polar": false, "nearest_neighbours_Å": {"Pt–Al": 2.51, "Ca–Pt": 3.16, "Ca–Al": 3.2}, "neighbours": {"Ca1": "6 Pt at 3.16 Å and 12 Al (3 at 3.24, 3 at 3.39 and 6 at 3.40 Å)", "Ca2": "9 Al (6 at 3.20 and 3 at 3.53 Å) and 6 Pt at 3.40 Å", "Pt1": "9 Al (3 at 2.51 and 6 at 2.76 Å)", "Pt2": "7 Al at 2.54 to 2.65 Å, 1 Pt at 3.17 Å and 2 Ca at 3.40 Å [1 more Al at 3.24 Å]", "Pt3": "7 Al at 2.51 to 2.60 Å and 2 Ca at 3.16 Å", "Al1": "4 Pt (1 at 2.54, 2 at 2.58 and 1 at 2.62 Å), 3 Al (1 at 2.76 and 2 at 2.83 Å) and 3 Ca (2 at 3.20 and 1 at 3.39 Å)", "Al2": "4 Pt (1 at 2.51, 2 at 2.54 and 1 at 2.55 Å), 5 Al (1 at 2.76, 2 at 2.81 and 2 at 2.82 Å) and 1 Ca at 3.24 Å [1 more Pt at 3.24 Å]", "Al3": "4 Pt (1 at 2.51, 1 at 2.60 and 2 at 2.65 Å), 5 Al (1 at 2.80, 2 at 2.81 and 2 at 2.83 Å) and 3 Ca (2 at 3.40 and 1 at 3.53 Å)", "Al4": "5 Pt (1 at 2.53, 2 at 2.58 and 2 at 2.76 Å) and 5 Al (1 at 2.80, 2 at 2.82 and 2 at 3.18 Å)"}, "lowest_mixture_of_other_formulas": [{"formula": "CaPt3Al5", "space_group": "Pnma", "share_of_atoms": 0.735, "formation_energy_eV_per_atom": -1.036, "structure_is_by_analogy": true}, {"formula": "Pt2Al3", "space_group": "P-3m1", "share_of_atoms": 0.17, "formation_energy_eV_per_atom": -1.083, "structure_is_from": "the Materials Project"}, {"formula": "Ca2Pt3Al9", "space_group": "Cmcm", "share_of_atoms": 0.095, "formation_energy_eV_per_atom": -0.869}], "energy_above_that_mixture_meV_per_atom": 14}, "notes_on_the_results": {"notes": ["The relaxed crystal is itself among the listed phases, one from Alexandria.", "No lower state came from starting with parallel spins."]}, "run_times": {"relaxation_and_ground_state": ["The learned potential PET-MAD, first guess at the structure, which DFT may not use (21 atoms): 18 s on 4 vCPUs (AMD EPYC).", "Our DFT code, r²SCAN single point, 2 runs (21 atoms): 23 s (144 k-points, light settings) and 34 s (54 k-points, spin-polarised) on 4 vCPUs (AMD EPYC).", "Our DFT code, r²SCAN single point, 3 runs (21 atoms): from 13 s (144 k-points, spin-polarised, light settings) to 14 s (300 k-points) on 16 vCPUs (AMD EPYC), summing to 41 s.", "Our DFT code, r²SCAN relaxation, 2 runs (21 atoms): 15 s (144 k-points, 5 steps) and 21 s (300 k-points, 3 steps) on 16 vCPUs (AMD EPYC).", "Our DFT code, r²SCAN single point with band energies (21 atoms, 160 k-points, bands at 109 k-points): 27 s on 16 vCPUs (AMD EPYC).", "Our DFT code, r²SCAN single point with density of states (21 atoms, 63 k-points, 504-point k-mesh for the density of states): 31 s on 16 vCPUs (AMD EPYC).", "Our DFT code, r²SCAN+SOC single point with density of states (21 atoms, 63 k-points, 504-point k-mesh for the density of states): 52 s on 16 vCPUs (AMD EPYC).", "Together these used 55 vCPU-minutes."]}}